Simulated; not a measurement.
{"formula": "C11H17FN8O3", "space_group": "P-1", "property": "relaxed structure and formation energy", "method": {"name": "r²SCAN+rVV10", "program": "dft", "known_error": "On molecular and organic crystals with hydrogen in our tests, none with a Hubbard U, it put 14 formation energies 0.1 eV per atom below their measured enthalpies, and made volumes 5% too small, on average. Its competing phases and elements may have used any of our builds. Put on one zero, their energies agreed within 0.13 meV per atom in nine of ten, but about one magnetic run in fifty ended in another state."}, "notes": ["The hull is built from a list of measured and predicted phases of these elements, in the same method. Most of those were relaxed by a learned potential and then loosely by DFT, which in a few left the potential's cell as it was.", "The formation energy leaves out zero-point energy, which matters with so much hydrogen, and in our tests those of compounds rich in N–H bonds lay 0.06 to 0.19 eV per atom below their measured enthalpies.", "The cohesive energy is relative to free atoms, and not to free molecules.", "An organic compound can lie far above the hull and still keep, since its bonds change only over high barriers.", "The groups are judged by their atoms' distances, and leave out bonds to metals.", "A label such as C1 counts that element's sites, in the structure's order.", "The formation energy is relative to graphite, H₂ molecules, O₂ molecules, N₂ molecules and F₂ molecules.", "Our list of phases has no other structure of this formula, so none was compared.", "In a crystal of molecules, the gap in r²SCAN+rVV10 was typically 35 to 45% narrower than by G₀W₀ in our tests."], "structure": {"cell": {"a": 8.941, "b": 9.262, "c": 9.016, "alpha": 106.28, "beta": 95.2, "gamma": 102.24}, "sites": [["C", "2i", 0.0077, 0.2318, 0.1337], ["C", "2i", 0.1095, 0.1422, 0.1271], ["C", "2i", 0.1251, 0.1781, 0.5736], ["C", "2i", 0.1452, 0.3589, 0.9726], ["C", "2i", 0.2373, 0.1672, 0.0462], ["C", "2i", 0.2575, 0.595, 0.3476], ["C", "2i", 0.2542, 0.701, 0.264], ["C", "2i", 0.2657, 1.0002, 0.6355], ["C", "2i", 0.3567, 0.1466, 0.4564], ["C", "2i", 0.3693, 0.7252, 0.1721], ["C", "2i", 0.4758, 0.539, 0.2588], ["H", "2i", 0.0476, 0.5863, 0.9335], ["H", "2i", 0.0527, 0.1397, 0.6546], ["H", "2i", 0.0885, 0.7769, 0.8018], ["H", "2i", 0.0629, 0.6216, 0.4456], ["H", "2i", 0.1473, 0.4749, 0.4776], ["H", "2i", 0.1631, 0.7616, 0.2656], ["H", "2i", 0.1739, 0.9851, 0.7054], ["H", "2i", 0.2614, 0.8886, 0.5501], ["H", "2i", 0.3348, -0.005, 0.085], ["H", "2i", 0.3375, 0.2431, 0.4169], ["H", "2i", 0.318, 0.5071, 0.7986], ["H", "2i", 0.3466, 0.0441, 0.3562], ["H", "2i", 0.3778, 0.0412, 0.7123], ["H", "2i", 0.3998, 0.5853, 0.6599], ["H", "2i", 0.4394, 0.12, 0.9929], ["H", "2i", 0.4283, 0.3377, 0.8853], ["H", "2i", 0.4732, 0.1774, 0.5233], ["O", "2i", 0.0945, 0.2714, 0.5081], ["O", "2i", 0.1531, 0.4557, 0.8983], ["O", "2i", 0.3851, 0.8188, 0.0935], ["N", "2i", 0.0253, 0.3384, 0.0563], ["N", "2i", 0.1531, 0.5704, 0.4423], ["N", "2i", 0.244, 0.1119, 0.5557], ["N", "2i", 0.2503, 0.2741, 0.9708], ["N", "2i", 0.3443, 0.0874, 0.0427], ["N", "2i", 0.367, 0.5136, 0.3448], ["N", "2i", 0.411, 0.5354, 0.745], ["N", "2i", 0.4783, 0.6377, 0.1715], ["F", "2i", 0.0939, 0.0305, 0.198]], "relaxed_in": "r²SCAN+rVV10", "before_relaxation": {"source": "a measured one from the Crystallography Open Database", "space_group": "P-1", "cell": {"a": 9.087, "b": 9.363, "c": 9.402, "alpha": 104.72, "beta": 94.34, "gamma": 102.01}, "sites": [["C", "2i", 0.0107, 0.2298, 0.1318], ["C", "2i", 0.1103, 0.1418, 0.1237], ["C", "2i", 0.124, 0.1778, 0.5775], ["C", "2i", 0.1463, 0.3606, 0.9761], ["C", "2i", 0.2356, 0.1663, 0.043], ["C", "2i", 0.2587, 0.5904, 0.3384], ["C", "2i", 0.2592, 0.7008, 0.2621], ["C", "2i", 0.2661, 0.9995, 0.6298], ["C", "2i", 0.3518, 0.1553, 0.4587], ["C", "2i", 0.3748, 0.7289, 0.1762], ["C", "2i", 0.4758, 0.5363, 0.2533], ["H", "2i", 0.036, 0.603, 0.937], ["H", "2i", 0.059, 0.1466, 0.644], ["H", "2i", 0.0707, 0.7829, 0.8113], ["H", "2i", 0.077, 0.608, 0.435], ["H", "2i", 0.145, 0.485, 0.467], ["H", "2i", 0.182, 0.7559, 0.2687], ["H", "2i", 0.1845, 0.9807, 0.6899], ["H", "2i", 0.2657, 0.9051, 0.5548], ["H", "2i", 0.329, 0.009, 0.079], ["H", "2i", 0.3326, 0.2425, 0.4271], ["H", "2i", 0.335, 0.516, 0.802], ["H", "2i", 0.3417, 0.0687, 0.3712], ["H", "2i", 0.3641, 0.0357, 0.6939], ["H", "2i", 0.412, 0.595, 0.691], ["H", "2i", 0.422, 0.109, 0.994], ["H", "2i", 0.442, 0.344, 0.879], ["H", "2i", 0.4549, 0.1816, 0.5122], ["O", "2i", 0.0914, 0.2737, 0.5182], ["O", "2i", 0.1561, 0.4608, 0.907], ["O", "2i", 0.3948, 0.8275, 0.1039], ["N", "2i", 0.0284, 0.3381, 0.0567], ["N", "2i", 0.1525, 0.5615, 0.4271], ["N", "2i", 0.2422, 0.1151, 0.5559], ["N", "2i", 0.2503, 0.2745, 0.9708], ["N", "2i", 0.3402, 0.085, 0.0367], ["N", "2i", 0.366, 0.5069, 0.3344], ["N", "2i", 0.4133, 0.5389, 0.754], ["N", "2i", 0.4821, 0.6406, 0.1742], ["F", "2i", 0.0961, 0.0284, 0.1924]]}}, "values": {"formation_energy_eV_per_atom": -0.355, "energy_above_hull_meV_per_atom": 149, "cohesive_energy_eV_per_atom": 4.66, "band_gap_eV": 3.1, "gap_is_direct": false, "least_direct_gap_eV": 3.13, "density_g_per_cm3": 1.58, "volume_Å3_per_atom": 8.64, "magnetic_order": "none", "covalent_groups_of_non_metals_per_formula_unit": {"C4H4FN3O": 1, "C3H7NO": 1, "C4H6N4O": 1}, "dimensions_of_bonding": 0, "is_polar": false, "nearest_neighbours_Å": {"H–N": 1.01, "C–H": 1.08, "C–O": 1.24, "C–N": 1.32, "C–C": 1.35, "C–F": 1.35}, "neighbours": {"C1": "1 H at 1.08 Å, 1 C at 1.35 Å and 1 N at 1.35 Å (C–C–N 119°)", "C2": "2 C at 1.35 and 1.42 Å and 1 F at 1.35 Å", "C3": "1 H at 1.10 Å, 1 O at 1.24 Å and 1 N at 1.34 Å (O–C–N 126°)", "C4": "1 O at 1.26 Å and 2 N at 1.34 and 1.38 Å", "C5 and C6": "2 N at 1.32 to 1.35 Å and 1 C at 1.40 to 1.42 Å", "C7": "1 H at 1.08 Å and 2 C at 1.40 Å (C–C–C 119°)", "C8 and C9": "3 H at 1.09 Å and 1 N at 1.45 Å", "C10": "1 O at 1.26 Å, 1 N at 1.39 Å and 1 C at 1.40 Å", "C11": "3 N (1 at 1.32, 1 at 1.34 and 1 at 1.36 Å)", "H1": "1 N at 1.04 Å, facing 1 O at 1.67 Å (N–H···O 174°)", "H2, H3, H6, H7, H8, H10, H12, H13 and H17": "1 C at 1.08 to 1.10 Å", "H4, H5, H9, H11 and H15": "1 N at 1.01 to 1.03 Å, facing 1 O at 1.80 to 1.95 Å (N–H···O 152 to 179°)", "H14": "1 N at 1.01 Å, facing 1 N at 2.70 Å (N–H···N 140°)", "H16": "1 N at 1.04 Å, facing 1 N at 1.88 Å (N–H···N 174°)", "O1, O2 and O3": "1 C at 1.24 to 1.26 Å", "N1 and N8": "1 H at 1.04 Å and 2 C at 1.35 to 1.39 Å (C–N–C 122°)", "N2, N5 and N7": "2 H at 1.01 to 1.03 Å (119 to 121° apart) and 1 C at 1.32 to 1.35 Å", "N3": "3 C (1 at 1.34 and 2 at 1.45 Å)", "N4 and N6": "2 C at 1.32 to 1.35 Å (117 to 121° apart)", "F": "1 C at 1.35 Å"}, "lowest_mixture_of_other_formulas": [{"formula": "NH4CH2O2N", "space_group": "Ibam", "share_of_atoms": 0.412, "formation_energy_eV_per_atom": -0.731, "structure_is_from": "the Materials Project"}, {"formula": "C3H6N6", "space_group": "P2_1/c", "share_of_atoms": 0.25, "formation_energy_eV_per_atom": -0.23}, {"formula": "C", "share_of_atoms": 0.188}, {"formula": "NH4F", "space_group": "P-43m", "share_of_atoms": 0.15, "formation_energy_eV_per_atom": -0.962, "structure_is_from": "our own calculations"}], "energy_above_that_mixture_meV_per_atom": 149}, "measured": ["Measured at 173 K: a = 9.087 Å, b = 9.363 Å, c = 9.402 Å, α = 104.72°, β = 94.34° and γ = 102.01° (Tutughamiarso et al., Acta Crystallographica B, 2012; COD 2105161). The relaxed volume is 7.8% smaller. In the measured cell, the relaxed fractional coordinates put every atom but H within 0.15 Å of its measured place, and every H within 0.29 Å. A measured place of H is often rough, above all where it was found with X-rays, which hardly see H and put it too near the atom that it is bonded to."], "notes_on_the_results": {"notes": ["DFT reaches this structure both by itself and after a learned potential has taken the relaxation's first steps. No distortion of lower symmetry was looked for, except any that an order of spins or orbitals brings, so the crystal may be unstable against one.", "Its volume ends 8% smaller than in the measured structure from which it began. The calculation leaves out thermal and zero-point expansion.", "The strongest bonds, judged by their lengths, form separate C₄H₆ON₄, C₄H₄ON₃F and C₃H₇ON groups, and the shortest contact between those is H–O at 1.67 Å. That joins two of one kind of part, and not parts of different kinds. Between atoms other than H it is O–N at 2.71 Å.", "The NH₄F in the mixture lies 11 meV per atom below a measured form, which is in space group P6_3mc (COD 2107259).", "No moments survive from a start with parallel spins.", "The band gap is indirect, from the zone-boundary point k = (0.5, 0, 0) to the zone-boundary point k = (0, 0, 0.5). The least direct gap lies at a point near k = (0.12, −0.03, 0.25). Here k is in the reciprocal axes of the conventional cell."]}, "run_times": {"relaxation_and_ground_state": ["The learned potential PET-MAD, first guess at the structure, which DFT may not use (80 atoms): 60 s on 4 vCPUs (AMD EPYC).", "r²SCAN+rVV10 single point, 2 runs (80 atoms, 18 k-points, spin-polarised): 12 to 17 s each on 16 vCPUs (AMD EPYC).", "r²SCAN+rVV10 relaxation, 4 runs (80 atoms): from 8 s (18 k-points, 2 steps) to 69 s (12 k-points, 14 steps) on 16 vCPUs, summing to 2.6 min.", "r²SCAN+rVV10 single point with band energies, 3 runs (80 atoms, 18 k-points): from 12 s (bands at 15 k-points) to 22 s (bands at 78 k-points) on 16 vCPUs (AMD EPYC), summing to 53 s.", "Together these used 67 vCPU-minutes."]}}